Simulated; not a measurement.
{"formula": "MgCd2Se2S", "space_group": "Cmc2_1", "property": "point defect", "of": {"defect": "F on S's site"}, "method": {"name": "HSE06 supercell at one k-point, with the atoms held where r²SCAN+rVV10 left them after a search in PBEsol, and corrected for its size", "program": "VASP 6.6.1, with our DFT code for the band gap and the permittivities, and pydefect 0.10.1 for the correction"}, "notes": ["Charges from +1 to −1 were calculated, in a supercell of 48 atoms whose images lie 10.0 Å apart. There, at one mean-value k-point, away from Γ, VASP relaxed twelve defect structures with PBEsol, and then, with r²SCAN+rVV10, the best at each charge that the defect held. A relaxation stops, often at its first step in the second functional, once it is predicted to gain under 4 meV more in the first or 8 meV in the second, and that gain is counted. One that runs out of steps may have up to 50 meV left. The size correction (after Kumagai and Oba) uses a static permittivity of 8.1 to 8.7 by axis.", "Only the nearest neighbours are listed, so longer bonds may be left out.", "The remaining notes are on the crystal's structure and ground state.", "The gap in r²SCAN+rVV10 is typically 20 to 30% too narrow, by our tests."], "caution": "Some of these results are doubtful; see the notes after them.", "values": {"host_band_gap_eV": 2.46, "stable_charges": null, "transition_levels": [{"charges": "+1/-1", "above_valence_band_eV": null, "below_conduction_band_eV": null}]}, "structure": {"cell": {"a": 12.679, "b": 7.286, "c": 6.844}, "sites": [["Mg", "4a", 0, 0.153, 0], ["Cd", "8b", 0.1608, 0.3266, 0.4818], ["Se", "8b", 0.1607, 0.327, 0.869], ["S", "4a", 0, 0.1538, 0.3571]], "relaxed_in": "r²SCAN+rVV10", "starting_structure": "a calculated one from the Alexandria database"}, "ground_state": {"method": "r²SCAN+rVV10", "program": "our DFT code", "energy_above_hull_meV_per_atom": 42, "magnetic_order": "none"}, "notes_on_the_results": {"notes": ["VASP then ran HSE06 on two of the defect's structures and on the perfect cell, with the atoms held. Those are the states that were stable in r²SCAN or might become so, and the hybrid hasn't tested any other charge. The valence-band top is the perfect cell's highest level, moved by r²SCAN's step from its k-point to the true top, and the gap of 2.5 eV is HSE06's by our DFT code.", "As the Fermi level rises through the gap, the defect's charge seems to go from +1 to −1. (+1/−1) isn't settled: at a charge of 0, the search for a trapped electron found only one that has at most a quarter of its orbital on any one atom, and whose depth this method can't give. Such a carrier can still be a small polaron that one atom shares with its neighbours. By r²SCAN or r²SCAN+rVV10, with the self-interaction taken out, most that we examined had over two thirds of their orbital on seven atoms. Whatever that state's energy, the charges +1 and −1 cross 2.17 eV above the valence-band top and 0.30 eV below the conduction-band bottom, so the donor level is at least that deep. The charge of −1 may not be stable at all, since the state at a charge of 0 may lie lower.", "Counting from the valence-band top, the study from r²SCAN+rVV10's energies, in the same gap, has (+1/−1) unsettled at 1.98 eV.", "At a charge of +1, it has 2 Mg at 1.93 Å, where S had 2 Mg at 2.44 Å and 2 Cd at 2.54 Å (of which 2 Cd are now 3.54 Å away), and lies 0.6 Å off the site. At a charge of −1, it has 2 Mg at 1.90 Å, where S had 2 Mg at 2.44 Å and 2 Cd at 2.54 Å (of which 2 Cd are now 3.10 Å away), and lies 1.2 Å off the site.", "HSE06 often makes so wide a gap too narrow, by a few tenths of an eV or, in the widest, by over 2 eV, so levels may lie further from one edge or both than is given, and one just inside the true gap may be missed."], "on_the_method": {"known_error": "Twenty donors' levels were 0.13 eV from measured ones on average, but the eight deeper than 0.1 eV were 0.3 off and the worst 1.2."}}, "run_times": {"this_property": ["Our DFT code, r²SCAN single point, 2 runs (12 atoms): 14 s (36 k-points) and 30 s (120 k-points) on 4 vCPUs (AMD EPYC).", "Our DFT code, r²SCAN single point with band energies, 2 runs (12 atoms, 36 k-points): 13 s (bands at 4 k-points) and 38 s (bands at 55 k-points) on 4 vCPUs (AMD EPYC).", "Our DFT code, HSE06 single point with band energies (12 atoms, 36 k-points, bands at 1 k-point): 86 s on 16 vCPUs (AMD EPYC).", "Our DFT code, r²SCAN single point with band energies (12 atoms, 64 k-points, bands at 4 k-points): 12 s on 4 vCPUs (AMD EPYC 9R45).", "Our DFT code, r²SCAN DFPT Γ-point phonons, permittivity and Born charges with their ground state (12 atoms, 60 k-points, 5×5×5 k-mesh for the density and further k-points of its own for the field's response): 7.2 min on 4 vCPUs (Intel Xeon 6975P-C).", "pydefect, finite-size charge corrections, 16 runs: 2 to 4 s each on 4 vCPUs (AMD EPYC), summing to 45 s.", "Its runs, timed or not, include those on the perfect crystal, and the semilocal search for the defect's structures."]}}